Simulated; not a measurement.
{"formula": "ThNI", "space_group": "P4/nmm", "property": "point defect", "of": {"defect": "O on N's site"}, "method": {"name": "HSE06 supercell at one k-point, with the atoms held where r²SCAN+rVV10 left them after a search in PBEsol, and corrected for its size", "program": "VASP 6.6.1, with our DFT code for the band gap and the permittivities, and pydefect 0.10.1 for the correction", "known_error": "Twenty donors' levels were 0.13 eV from measured ones on average, but the eight deeper than 0.1 eV were 0.3 off and the worst 1.2."}, "notes": ["Charges from +1 to −1 were calculated, in a supercell of 48 atoms whose images lie 11.6 Å apart. There, at one k-point, VASP relaxed six defect structures with PBEsol, and then, with r²SCAN+rVV10, the best at each charge that the defect held. A relaxation stops, often at its first step in the second functional, once it is predicted to gain under 4 meV more in the first or 8 meV in the second, and that gain is counted. One that runs out of steps may have up to 50 meV left. The size correction (after Kumagai and Oba) uses a static permittivity of 7 to 22 by axis.", "A DX centre isn't ruled out, since the search has missed that deep state of charge −1 in other such donors. Only the nearest neighbours are listed, so longer bonds may be left out.", "The remaining notes are on the crystal's structure and ground state.", "The gap in r²SCAN+rVV10 is typically 20 to 30% too narrow, by our tests.", "With spin–orbit coupling a gap in r²SCAN+rVV10 is usually too narrow, so it needn't be nearer the real one than the gap without."], "caution": "Some of these results are doubtful; see the notes after them.", "values": {"host_band_gap_eV": 3.71, "stable_charges": [1, 0], "transition_levels": [{"charges": "+1/0", "above_valence_band_eV": 3.67, "below_conduction_band_eV": 0.04, "kind": "shallow donor"}]}, "structure": {"origin_choice": 2, "cell": {"a": 4.108, "c": 9.267}, "sites": [["Th", "2c", 0.25, 0.25, 0.1227], ["N", "2a", 0.75, 0.25, 0], ["I", "2c", 0.25, 0.25, 0.6643]], "relaxed_in": "r²SCAN+rVV10", "starting_structure": "a calculated one from the Materials Project"}, "ground_state": {"method": "r²SCAN+rVV10", "program": "our DFT code", "energy_above_hull_meV_per_atom": 0, "magnetic_order": "none"}, "notes_on_the_results": {"notes": ["VASP then ran HSE06 on two of the defect's structures and on the perfect cell, with the atoms held. Those are the states that were stable in r²SCAN or might become so, and the hybrid hasn't tested any other charge. The valence-band top is the perfect cell's highest level, moved by r²SCAN's step from its k-point to the true top, and the gap of 3.7 eV is HSE06's by our DFT code. These values leave out spin–orbit coupling, which narrows the ground state's gap by 0.24 eV.", "As the Fermi level rises through the gap, the defect's charge goes from +1 to 0. (+1/0) is shallow: no deeper state of its electron was found, and a hydrogen-like model with a calculated band mass of 0.73 free-electron masses binds it by roughly 0.045 eV. No negative state was found to be stable in the gap.", "Counting from the valence-band top, the study from r²SCAN+rVV10's energies, in the same gap, has (+1/0) shallow, about 0.045 eV from its own band's edge by a hydrogen-like model.", "At a charge of +1, it has 4 Th at 2.40 Å and 4 N at 2.88 Å, where N had 4 Th at 2.35 Å and 4 N at 2.90 Å.", "In HSE06 some of the charge is in a band at a charge of 0, so that state is left out.", "Much of the conduction-band bottom lies on Th, whose 5f levels r²SCAN+rVV10 misplaces, so the defect's levels are less sure than usual.", "These further numbers aren't settled. A state at a charge of 0 isn't counted, since some of the charge is in a band. If it is counted, then by HSE06's own states, at +1 and 0, (+1/0) lies 0.05 eV inside the conduction band. The energy of so spread an electron depends on the cell. At its one k-point, the perfect crystal's lowest empty level lies 0.35 eV above the conduction-band bottom, and the electron gains up to 0.10 eV by exchange with itself.", "A shallow level's depth isn't the hybrid's own, since the model takes its mass and permittivity from the study in r²SCAN. HSE06 often makes so wide a gap too narrow, by a few tenths of an eV or, in the widest, by over 2 eV, so levels may lie further from one edge or both than is given, and one just inside the true gap may be missed."]}, "run_times": {"this_property": ["Our DFT code, r²SCAN single point, 2 runs (6 atoms): 3 s (64 k-points) and 8 s (256 k-points) on 4 vCPUs (Intel Xeon).", "Our DFT code, r²SCAN single point with band energies, 3 runs (6 atoms): from 4 s (64 k-points, bands at 10 k-points) to 9 s (64 k-points, bands at 55 k-points) on 4 vCPUs (Intel Xeon), summing to 18 s.", "Our DFT code, HSE06 single point with band energies (6 atoms, 36 k-points, bands at 2 k-points): 18 s on 16 vCPUs (Intel Xeon).", "Our DFT code, r²SCAN DFPT Γ-point phonons, permittivity and Born charges with their ground state (6 atoms, 64 k-points, 64-point k-mesh for the field's response in a reduced basis): 2.0 min on 4 vCPUs (Intel Xeon).", "pydefect, finite-size charge corrections, 7 runs: 2 to 3 s each on 4 vCPUs (AMD EPYC), summing to 15 s.", "Its runs, timed or not, include those on the perfect crystal, and the semilocal search for the defect's structures."]}}